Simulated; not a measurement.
{"formula": "Ti2VAu", "space_group": "P4_2/mmc", "property": "magnetic moments under pressure", "method": {"name": "r²SCAN, from cells of slightly less and more volume with the shape and atoms relaxed, at 0 K", "program": "dft", "known_error": "In our tests of r²SCAN on three strongly magnetic metals, the net moment's fall with pressure was within 12% of the measured one in two of them, but three times too small in YFe₂, and in 29 crystals whose d ln m/d ln V was 1 or more, another meta-GGA found no magnetic order in half, and typically differed by a factor of two in the rest."}, "notes": ["The values leave out spin–orbit coupling.", "The remaining notes are on the crystal's structure and ground state.", "r²SCAN can give a metal moments that are too large, or that the real one lacks, and can choose the wrong order."], "structure": {"cell": {"a": 5.025, "c": 5.034}, "sites": [["Ti", "4j", 0.2514, 0, 0], ["V", "2f", 0.5, 0.5, 0.25], ["Au", "2c", 0, 0.5, 0]], "relaxed_in": "r²SCAN", "starting_structure": "a calculated one from the Open Quantum Materials Database"}, "values": {"log_moment_slope_with_log_volume": 2.01, "hydrostatic_bulk_modulus_GPa": 146}, "ground_state": {"method": "r²SCAN", "program": "dft", "energy_above_hull_meV_per_atom": 0, "magnetic_order": "antiferromagnetic"}, "notes_on_the_results": {"notes": ["With 2% less and more volume (steps of 0.02 in ln V), and the shape and atoms relaxed, in the same magnetic order, the pressure changes by +3.06 and −2.79 GPa, which is a bulk modulus of 146 GPa. Each 1% of volume changes a by 0.33% and c by 0.33%.", "The integral of the spin density's size, which is 0.62 μB per atom, changes by −4.09% when squeezed and by +3.94% when stretched, so d ln m/d ln V is 2.01."]}, "run_times": {"this_property": ["r²SCAN relaxation in a fixed cell, 5 runs (8 atoms, 686 k-points, spin-polarised): from 15 s to 48 s (both of those: 3 steps) on 16 vCPUs, summing to 2.5 min."]}}